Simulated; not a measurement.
{"formula": "InOF", "space_group": "Pmmn", "property": "spin–orbit splittings at the band edges", "method": {"name": "r²SCAN with spin–orbit coupling", "program": "dft", "known_error": "In our tests on 11 semiconductors with no atom heavier than tellurium, r²SCAN's split-off energies were typically 5% under the measured ones (in Carrier and Wei, arXiv:cond-mat/0403409), while its gaps are usually too narrow, and its spin splittings have had only one test against measurement (Sakano et al., arXiv:1205.3005)."}, "notes": ["The bands, and so the gap, were made self-consistent with spin–orbit coupling, with no atom moved.", "The crystal has an inversion, which with time reversal keeps every level twofold, so no band's spins are split.", "Coordinates of k are in the reciprocal axes of the conventional cell.", "The remaining notes are on the crystal's structure and ground state.", "The gap of an oxide of Zn, Cd, In or tetravalent Sn in r²SCAN+rVV10 is often half the real one."], "caution": "The crystal's structure or ground state is in some doubt; see the notes after the results.", "values": {"r²SCAN_gap_without_the_coupling_eV": 2.13, "r²SCAN_gap_with_the_coupling_eV": 2.13, "valence_top_at": "near k = (0.32, 0.42, 0.5)", "conduction_bottom_at": "Γ", "valence_spin_splitting_meV": 0, "valence_spin_splitting_coefficient_α_eV_Å": 0, "conduction_spin_splitting_meV": 0, "conduction_spin_splitting_coefficient_α_eV_Å": 0}, "structure": {"origin_choice": 2, "cell": {"a": 3.394, "b": 4.038, "c": 5.577}, "sites": [["In", "2a", 0.25, 0.25, 0.1849], ["O", "2b", 0.25, 0.75, 0.0751], ["F", "2b", 0.25, 0.75, 0.5799]], "relaxed_in": "r²SCAN+rVV10", "starting_structure": "a calculated one from the Open Quantum Materials Database"}, "ground_state": {"method": "r²SCAN+rVV10", "program": "dft", "energy_above_hull_meV_per_atom": 70, "magnetic_order": "none"}, "notes_on_the_results": {"notes": ["Without the coupling, neither edge is a threefold level that lies clear of the other bands, so no split-off energy is given.", "The remaining notes are on the crystal's structure and ground state.", "The crystal lies 70 meV per atom above another structure of this formula, one from the Materials Project in space group Fddd."]}, "run_times": {"this_property": ["r²SCAN single point, 2 runs (6 atoms): 4 s (120 k-points) and 11 s (480 k-points) on 4 vCPUs (Intel Xeon).", "r²SCAN single point with band energies, 4 runs (6 atoms, 120 k-points): from 3 s (bands at 7 k-points) to 10 s (bands at 149 k-points) on 4 vCPUs (Intel Xeon), summing to 24 s.", "r²SCAN+SOC single point with band energies (6 atoms, 120 k-points, with a search for the band edges over many further k-points): 5 s on 16 vCPUs (Intel Xeon).", "Together these used 3.9 vCPU-minutes."]}}